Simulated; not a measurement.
{"formula": "K3U2TiS6", "space_group": "C2/m", "property": "magnetic ground state among collinear orders", "method": {"name": "r²SCAN", "program": "dft", "known_error": "On compounds of Ce, Yb and the actinides in our tests, it told rightly whether a magnet has a net moment or is an antiferromagnet in 29 of 41, and gave moments to 30 of 43 that have no magnetic order. Its competing phases and elements may have used any of our builds. Put on one zero, their energies agreed within 0.13 meV per atom in nine of ten, but about one magnetic run in fifty ended in another state."}, "notes": ["The moments are spins alone, and a site's is that within a sphere whose radius is about 0.4 of its atom's shortest bond.", "A label such as S1 counts that element's sites, in the structure's order.", "The values with spin–orbit coupling rest on a further run, with no atom moved and the spins started along c. All the others leave it out. A small change in an actinide's spin doesn't show that the coupling matters little.", "The polarisation is averaged over about 0.1 eV.", "A partly filled 5f shell has several states in r²SCAN, and a calculation can end in one that is up to 0.1 eV per atom above the lowest, with another gap and another ranking of the magnetic orders.", "The moments on uranium are the spins alone, without the orbital moment, which opposes the spin and is usually as large or larger. The real moments on uranium, and their order, may be quite different, or they may vanish.", "Without a U, r²SCAN can turn an insulating sulfide or selenide with moments into a metal, as r²SCAN did GaV₄S₈ in our tests, though most such metals had no gap in HSE06 either.", "r²SCAN can give a metal moments that are too large, or that the real one lacks, and can choose the wrong order."], "caution": "Some of these results are doubtful; see the notes after them.", "structure": {"cell": {"a": 6.895, "b": 11.943, "c": 7.686, "beta": 107.41}, "sites": [["K", "2a", 0, 0, 0], ["K", "4g", 0, 0.3331, 0], ["U", "4h", 0, 0.1667, 0.5], ["Ti", "2d", 0, 0.5, 0.5], ["S", "4i", 0.2486, 0, 0.7002], ["S", "8j", 0.2259, 0.3409, 0.7004]], "relaxed_in": "r²SCAN", "starting_structure": "a calculated one from the Alexandria database"}, "values": {"magnetic_order": "ferromagnetic", "kind_of_order_is_decided_in_this_method": false, "net_moment_μB_per_formula_unit": 7.0, "magnetisation_T": 0.27, "site_moments_μB": {"U": 2.35, "Ti": 1.26, "S1": -0.04, "S2": -0.04}, "spin_polarisation_at_fermi_level_percent": 100, "whole_band_gap_of_the_insulating_spin_eV": 3.16, "with_spin_orbit": {"sizes_of_spin_moments_μB": {"U": 2.2, "Ti": 1.29}, "net_spin_moment_μB_per_formula_unit": 6.77}, "without_it_on_the_same_k_points": {"sizes_of_spin_moments_μB": {"U": 2.35, "Ti": 1.26}, "net_spin_moment_μB_per_formula_unit": 7.0}, "list_of_orders": [{"order": "parallel spins", "energy_meV_per_magnetic_atom": 0}, {"order": "spins opposed in none of the U–U pairs at 3.98 Å, none of the Ti–U pairs at 3.98 Å and all at 7.69 Å", "energy_meV_per_magnetic_atom": 0.2}, {"order": "spins opposed in 2/3 of the U–U pairs at 3.98 Å, 2/3 of the Ti–U pairs at 3.98 Å and half at 7.69 Å", "energy_meV_per_magnetic_atom": 30}]}, "ground_state": {"method": "r²SCAN", "program": "dft", "energy_above_hull_meV_per_atom": 34}, "notes_on_the_results": {"notes": ["By their coarse meshes of k-points, the list's energies can be several meV off.", "The magnetic order is undecided, since the lowest states are too close to rank with confidence. One of them has opposed spins and no net moment, and the values are for another.", "This is the lowest state found from 13 collinear starts. The list's distances and energies, per U or Ti atom, are from rougher runs with fewer k-points, on the structure relaxed from parallel spins. With the full k-points, and relaxed only where that promised a gain, the best other state lies 0.2 meV per U or Ti atom higher. The list leaves out further states, from +41 up.", "It is a half-metal, with its gap in the minority spin. r²SCAN puts the filled 5f levels of uranium too high and the empty ones too low, which can close a gap, and then makes its magnetic order and spin polarisation unreliable."]}}